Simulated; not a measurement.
{"formula": "EuMnO3", "space_group": "Pnma", "property": "relaxed structure and ground state", "method": {"name": "PBE+D3", "program": "dft", "in_general": "The crystal is relaxed with density functional theory in a plane-wave PAW code, using PBE+D3, with spin. That is PBE, a GGA functional, with the D3(BJ) correction for dispersion forces. DFT starts from a learned potential's guess (PET-MAD or PET-OMat) where that lies near the starting structure, and from the starting structure too where the guess goes far. A few collinear magnetic orders are tried wherever a moment survives, and the relaxation keeps the starting symmetry unless such an order lowers it. All this is at 0 K, for perfectly ordered crystals, without zero-point energy, spin–orbit coupling or a Hubbard U.", "caveats": ["The ground state's runs didn't search the filling of the open d or f shell, so a state of lower energy, perhaps with a gap, may have been missed."]}, "notes": ["Eu's 4f electrons are in the valence. Functionals often place such levels poorly, and we haven't tested PBE+D3 on them."], "caution": "Some of these results are doubtful; see the notes after them.", "structure": {"cell": {"a": 5.415, "b": 7.627, "c": 5.394}, "sites": [["Eu", "4c", 0.0347, 0.25, 0.4937], ["Mn", "4a", 0, 0, 0], ["O", "4c", 0.4905, 0.25, 0.5653], ["O", "8d", 0.2162, 0.5343, 0.7162]], "relaxed_in": "PBE+D3", "starting_structure": "a measured one from the Crystallography Open Database", "before_relaxation": {"space_group": "Pnma", "cell": {"a": 5.866, "b": 7.448, "c": 5.34}, "sites": [["Eu", "4c", 0.0759, 0.25, 0.4841], ["Mn", "4a", 0, 0, 0], ["O", "4c", 0.47, 0.25, 0.6], ["O", "8d", 0.1746, 0.5487, 0.7065]]}}, "values": {"volume_Å3_per_atom": 11.14, "density_g_per_cm3": 7.6, "formation_energy_eV_per_atom": -2.495, "band_gap_eV": 0.0, "magnetic_order": "ferrimagnetic", "net_spin_moment_μB_per_formula_unit": 3.1, "largest_atomic_spin_moment_μB": 6.26}, "measured": ["Measured at an unlisted temperature: a = 5.866 Å, b = 7.448 Å and c = 5.340 Å (Mori et al., Materials Letters 54, 238, 2002; COD 1531803). The relaxed volume is 4.5% smaller. In the measured cell, the relaxed fractional coordinates put every atom within 0.28 Å of its measured place. One Eu atom's 8 nearest O in the measured crystal lie at a mean of 2.46 Å, and in the relaxed one the same atoms lie at a mean of 2.53 Å. Either the calculation or the measurement may be at fault, since published coordinates are often much less sure than the cell."], "notes_on_the_results": {"notes": ["Relaxed EuMnO₃: space group Pnma, 20 atoms in the primitive cell, 11.14 Å³ per atom, 7.60 g/cm³", "Neighbours: Eu has 10 O at 2.39 to 3.03 Å [2 more O at 3.18 Å]. Mn has 6 O (2 at 1.94 and 4 at 1.95 Å) [MnO₆ octahedron]. O1 has 2 Mn at 1.94 Å (159° apart) and 4 Eu (2 at 2.39 to 2.50 and 2 at 2.97 to 3.03 Å). O2 has 2 Mn at 1.95 Å (158° apart) and 3 Eu (1 at 2.42, 1 at 2.60 and 1 at 2.67 Å). The shortest Eu–Mn distance is 3.16 Å, Eu–Eu 3.77 Å and Mn–Mn 3.81 Å.", "DFT ends in this structure both from the starting structure and from a learned potential's guess.", "Formation energy: −2.495 eV per atom, from bcc Eu (space group Im-3m, antiferromagnetic in PBE+D3), antiferromagnetic γ-Mn (space group I4/mmm, not its usual form) and O₂ molecules.", "A moment of about 6 μB marks Eu as trivalent, or nearly so. The real trivalent ion has no moment in its ground state, since its orbital moment, which is left out here, cancels its spin. PBE+D3 also puts its one empty majority-spin 4f level at or just above the Fermi level, which closes any real gap or makes it far too narrow.", "Magnetism: ferrimagnetic, with a net moment of 3.10 μB per formula unit (μ₀M = 0.649 T). Spins are opposed in all of the Eu–Mn pairs at 3.16 Å and in all at 3.28 Å. The pairs of Mn spins that O bridges at over 140° are Mn–O–Mn at 3.82 Å (158 to 159°). The moments within atomic spheres, whose radii are about 0.4 of each atom's shortest bond and so grow with it, are Eu 6.26, Mn −2.72, O1 −0.08, O2 −0.08 μB.", "This is the lowest state found from 42 collinear starts. On the structure relaxed from parallel spins, rougher runs with fewer k-points give the states these energies in meV per Eu or Mn atom, by the share of pairs that are opposed: this order (none of Mn–Mn at 3.83 Å, none of Eu–Eu at 3.79 Å, none at 3.85 Å and all of Eu–Mn at 3.18 Å), −26; none of Mn–Mn at 3.83 Å, half of Eu–Eu at 3.79 Å, half at 3.85 Å and 3/4 of Eu–Mn at 3.18 Å, −15.1; none of Mn–Mn at 3.83 Å, all of Eu–Eu at 3.79 Å, all at 3.85 Å and half of Eu–Mn at 3.18 Å, −9.3; parallel, 0; all of Mn–Mn at 3.83 Å, none of Eu–Eu at 3.79 Å, none at 3.85 Å and half of Eu–Mn at 3.18 Å, +34. With each relaxed and with the full k-points, this state lies 29 meV per Eu or Mn atom below parallel spins. The list leaves out further states, from −6.2 up.", "Band gap (PBE+D3): none, so it is a metal. The density of states at the Fermi level, averaged over about 0.1 eV, is 1.37 per eV per atom. Its spin polarisation is 75%, in favour of the majority spin."], "on_the_method": {"caveats": ["A moment of about 6 μB marks Eu as trivalent, or nearly so. The real trivalent ion has no moment in its ground state, since its orbital moment, which is left out here, cancels its spin. PBE+D3 also puts its one empty majority-spin 4f level at or just above the Fermi level, which closes any real gap or makes it far too narrow."]}}, "run_times": {"this_calculation": ["PBE+D3 single point, 27 runs (20 atoms, spin-polarised): from 14 s to 77 s (both of those: 90 k-points, light settings) on 4 vCPUs, summing to 13 min.", "PBE+D3 single point, 19 runs (spin-polarised): from 7 s (20 atoms, 90 k-points, light settings) to 44 s (20 atoms, 392 k-points) on 16 vCPUs, summing to 4.7 min.", "PBE+D3 relaxation, 6 runs (20 atoms, spin-polarised): from 8 s (72 k-points, 2 steps) to 37 s (200 k-points, 6 steps) on 16 vCPUs (AMD EPYC), summing to 1.8 min.", "PBE+D3 single point (20 atoms, 90 k-points, spin-polarised, light settings): 2.3 min on 4 vCPUs (Intel Xeon).", "PBE+D3 single point with band energies (20 atoms, 392 k-points, bands at 172 k-points, spin-polarised): 45 s on 16 vCPUs (AMD EPYC).", "s-dftd3, D3 dispersion energies at several volumes (20 atoms): 2 s on 4 vCPUs (AMD EPYC).", "Together these used 3.0 vCPU-hours."]}}